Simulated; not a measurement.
{"formula": "Ce2Ta2O7Cl2", "space_group": "C2/m", "property": "magnetic ordering temperature, exchange couplings and magnons", "method": {"name": "r²SCAN+U (U = 1 eV on Ce) fit to collinear orders' energies, with a classical Monte Carlo", "program": "The DFT code and UppASD 6.0.2", "known_error": "Our tests had too few crystals with such spins to give its error."}, "notes": ["These values belong to the calculated collinear order, which may well not be the real one, and another order would have others.", "The couplings are from the energies of collinear orders, with the relaxed crystal held. 16 runs were made, in cells of up to 26 atoms. The k-meshes have 24 to 48 points.", "The Curie–Weiss temperature is much rougher than an ordering temperature, and can have the wrong sign where couplings compete.", "With the same couplings, quantum spins S would have mean-field and Curie–Weiss temperatures (S + 1)/S times as large as these classical ones.", "With a U the couplings and magnons may still be too strong. Classical spins order too low, which can hide that in the temperature.", "The remaining notes are on the crystal's structure and ground state.", "In our tests on UO₂, CeO₂ and CeF₃, the gap in r²SCAN+U was about 1 to 3 eV too narrow (against the measured gaps in Chen and Kaltsoyannis, J. Phys. Chem. C 126, 11426, 2022; Lukens et al., Chemical Science, 2023; and Itoh et al., Journal of Luminescence, 2009).", "r²SCAN+U can choose the wrong magnetic order, or give one to a crystal that really has none."], "caution": "Some of these results are doubtful; see the notes after them.", "structure": {"cell": {"a": 15.508, "b": 3.947, "c": 6.921, "beta": 113.51}, "sites": [["Ce", "4i", 0.3085, 0, 0.3375], ["Ta", "4i", 0.034, 0, 0.2975], ["O", "2a", 0, 0, 0], ["O", "4i", 0.0798, 0, 0.6513], ["O", "4i", 0.1733, 0, 0.4286], ["O", "4i", 0.4561, 0, 0.6678], ["Cl", "4i", 0.3224, 0, 0.933]], "relaxed_in": "r²SCAN+U (U = 1 eV on Ce)", "starting_structure": "a calculated one, made by putting other elements into a structure from the Materials Project or the Crystallography Open Database and relaxing it with the learned potential PET-OMat"}, "values": {"neel_temperature_K": null}, "ground_state": {"method": "r²SCAN+U", "program": "dft", "energy_above_hull_meV_per_atom": 0, "magnetic_order": "antiferromagnetic", "kind_of_order_is_decided_in_this_method": false}, "notes_on_the_results": {"notes": ["Because of the f moments of Ce, none of the figures below is given as a value.", "They are fitted to E = −Σ J e·e over pairs of unit vectors, so a positive J favours parallel spins. There are 7 couplings, out to 8.0 Å, which take in those of longer bonds. Of the couplings, 3 are too small to tell from none, and taken as none. The fit has no separate term for 3 bonds within that reach, the shortest at 6.83 Å, so their couplings are either missing or taken in by others. The model lacks a coupling between spins two steps apart along a row of neighbours, at 7.9 Å, which no order in a merely doubled cell can show. The fit misses the energies by 0.01 meV per spin, where those energies span 0.42 meV per spin. The spins are Ce 1.0 μB, by the orders' net moments. Spin–orbit coupling is left out, and the functional describes the f moments of Ce badly, so what follows may be far from the truth.", "The chief couplings in meV, each with the first atom's number of such neighbours and how their spins lie: Ce–Ce −0.12 (2 at 3.94 Å, opposed), +0.03 (2 at 3.94 Å, half opposed), −0.07 (2 at 4.72 Å, half opposed), −0.07 (1 at 5.45 Å, opposed).", "All of one atom's couplings add up to: Ce +0.32 meV. In such a sum each counts as positive where it favours this order. In the model, parallel spins lie 0.35 meV per spin above this order, with the structure held.", "Cooled in UppASD, the model ends in a spiral or canted state, 0.01 meV per spin below this order. That gain is 5.9% of the cooled state's energy. In that state the Ce–Ce pairs at 3.94 Å that are opposed in this order have a mean cosine of −0.54, and the Ce–Ce pairs at 4.72 Å that are parallel in this order have a mean cosine of −0.23. The gain is under twice what the fit misses its own energies by, so it doesn't show which state is really lower.", "In a classical Monte Carlo (UppASD) the cooled state orders at 0.49 K, against 1.3 K in mean field. That state isn't the collinear order that was calculated. The Curie–Weiss temperature is −1.5 K for these classical spins.", "The remaining notes are on the crystal's structure and ground state.", "The magnetic order is undecided, since the lowest states are too close to rank with confidence."]}, "run_times": {"this_property": ["r²SCAN+U single point, 12 runs (26 atoms, spin-polarised): from 16 s to 79 s (both of those: 3×3×3 k-mesh) on 16 vCPUs, summing to 9.5 min.", "r²SCAN+U single point, 4 runs (spin-polarised): from 60 s to 2.5 min (both of those: 26 atoms, 24 k-points) on 4 vCPUs, summing to 7.1 min.", "UppASD, classical Heisenberg Monte Carlo temperature scan with the model's ground state (4 spins and 14 couplings per cell, supercells of some thousands of spins): 29 s on 16 vCPUs (AMD EPYC).", "Together these used 3.1 vCPU-hours."]}}